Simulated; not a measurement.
{"formula": "C15H10BF2NO", "space_group": "P-1", "property": "band gap", "method": {"name": "HSE06, without phonons or spin–orbit coupling, but for the values that name the coupling", "program": "dft", "known_error": ""}, "notes": ["Coordinates of k are in the reciprocal axes of the conventional cell."], "structure": {"cell": {"a": 7.093, "b": 8.525, "c": 9.135, "alpha": 96.81, "beta": 95.9, "gamma": 91.75}, "sites": [["C", "2i", 0.1023, 0.4215, 0.322], ["C", "2i", 0.1103, 0.2703, 0.366], ["C", "2i", 0.1409, 0.4469, 0.1814], ["C", "2i", 0.1529, 0.1447, 0.2666], ["C", "2i", 0.1878, 0.3208, 0.0818], ["C", "2i", 0.193, 0.1663, 0.1224], ["C", "2i", 0.241, 0.0362, 0.0168], ["C", "2i", 0.2701, 0.8844, 0.0602], ["C", "2i", 0.2987, 0.9389, 0.7708], ["C", "2i", 0.3057, 0.9614, 0.6211], ["C", "2i", 0.3162, 0.7627, 0.9614], ["C", "2i", 0.3311, 0.786, 0.813], ["C", "2i", 0.3493, 0.8378, 0.5211], ["C", "2i", 0.3751, 0.6617, 0.7076], ["C", "2i", 0.386, 0.6879, 0.5634], ["H", "2i", 0.0636, 0.5207, 0.3968], ["H", "2i", 0.0781, 0.2504, 0.4758], ["H", "2i", 0.1313, 0.5631, 0.1456], ["H", "2i", 0.1493, 0.0272, 0.3003], ["H", "2i", 0.2577, 0.8656, 0.1735], ["H", "2i", 0.2785, 0.0749, 0.5843], ["H", "2i", 0.3421, 0.6468, 0.995], ["H", "2i", 0.3581, 0.8567, 0.4069], ["H", "2i", 0.3984, 0.5463, 0.7433], ["H", "2i", 0.4201, 0.5947, 0.4806], ["B", "2i", 0.2348, 0.2327, 0.8241], ["O", "2i", 0.2315, 0.3516, 0.9496], ["N", "2i", 0.2592, 0.0614, 0.8754], ["F", "2i", 0.0648, 0.2261, 0.7304], ["F", "2i", 0.3873, 0.2718, 0.749]], "relaxed_in": "r²SCAN+rVV10", "starting_structure": "a measured one from the Crystallography Open Database"}, "values": {"band_gap_eV": 2.79, "gap_type": "direct", "valence_top_at": "zone-boundary point k = (0.5, 0, 0)", "conduction_bottom_at": "zone-boundary point k = (0.5, 0, 0)", "least_direct_gap_eV": 2.79, "band_gap_with_spin_orbit_eV": 2.79}, "ground_state": {"method": "r²SCAN+rVV10", "program": "dft", "energy_above_hull_meV_per_atom": 175, "band_gap_eV": 2.16, "magnetic_order": "none"}, "notes_on_the_results": {"notes": ["Spin–orbit coupling doesn't change the gap in r²SCAN on this structure, and so is taken not to change HSE06's.", "The remaining notes are on the crystal's structure and ground state.", "Its volume ends 8% smaller than in the measured structure from which it began. The calculation leaves out thermal and zero-point expansion."]}, "run_times": {"this_property": ["HSE06 single point with band energies (60 atoms, 24 k-points, bands at 5 k-points): 33 s on 32 vCPUs (AMD EPYC).", "r²SCAN single point, 2 runs (60 atoms): 9 s (24 k-points) and 20 s (80 k-points) on 16 vCPUs (AMD EPYC).", "r²SCAN single point with band energies, 2 runs (60 atoms, 24 k-points): 16 s (bands at 54 k-points) and 22 s (bands at 85 k-points) on 16 vCPUs (AMD EPYC).", "r²SCAN+SOC single point with band energies (60 atoms, 24 k-points, with a search for the band edges over many further k-points): 30 s on 16 vCPUs (AMD EPYC).", "Together these used 43 vCPU-minutes.", "Of these, the runs added for a study of the band edges with spin–orbit coupling (methods run: r²SCAN, r²SCAN+SOC) used 26 vCPU-minutes.", "A calculation may also rest on runs that weren't added for it."]}}